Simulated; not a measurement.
{"formula": "Sr3TaAs4", "space_group": "Pnma", "property": "orbital make-up of the electronic states", "method": {"name": "r²SCAN+rVV10, with Löwdin's projections of the states", "program": "our DFT code", "known_error": "In our tests on 61 crystals, our DFT code and VASP agreed within 0.05 eV on a centre and 1 point on a share nine times in ten, but another choice of orbitals often changes a share by 10 to 60% of itself, and typically moves a centre by 0.1 eV, or by 0.3 for an early metal's d and 0.7 for a metal's p."}, "notes": ["Our DFT code projects the states on free atoms' orbitals, made orthogonal by Löwdin's method, and our own script averages over energy, so counts and shares are approximate.", "A shell's centre is the mean energy of the middle 80% of its filled states, over all its element's atoms, and its marks are the means around their 10% and 90% points. Its count includes its share of the bonds, so a formally empty shell has one too.", "Energies are from the Fermi level, and states are counted down to −17 eV. A shell may have gaps between its marks, so its centre is a mean and needn't be a level. Weight in a distant band can pull a mark far out, and the centre too.", "Densities of states are of both spins, and are converged to about 5%, except beside narrow peaks and in dips. Those at the Fermi level are averaged over about 0.1 eV, so beside a steep edge they take in its tail.", "The rest of the states lies in shells that aren't named, such as most elements' outer s, or in no orbital, as between the atoms. Most metals' empty p shells aren't projected on, so their neighbours' counts and shares take in part of that weight.", "The empty d shell of Sr is projected on for the shares, and not for the counts.", "The d shell of Sr is wide enough to take in part of the neighbours' states, so its weight at the Fermi level can be too high.", "These states are calculated without spin–orbit coupling, which would split Ta 5d."], "caution": "The crystal's structure or ground state is in some doubt; see the notes after the results.", "values": {"filled_shells": {"Ta 5d": {"electrons_per_atom": 4.0, "centre_eV": -2.56, "lower_mark_eV": null, "upper_mark_eV": -1.0}, "As 4s": {"electrons_per_atom": 1.7, "centre_eV": -10.45, "lower_mark_eV": -11.6, "upper_mark_eV": -8.1}, "As 4p": {"electrons_per_atom": 4.2, "centre_eV": -2.4, "lower_mark_eV": -3.9, "upper_mark_eV": -1.0}}, "states_at_the_fermi_level_per_eV_per_atom": 0.1, "mean_states_per_eV_per_atom_in_ranges_from_the_fermi_level": {"−1.5 to 0 eV": 0.41, "−0.3 to 0 eV": 0.12, "0 to 0.3 eV": 0.13, "0 to 1.5 eV": 0.27}, "shares_at_the_fermi_level_percent": {"As 4p": 49, "Ta 5d": 24, "Sr 4d": 16, "As 4s": 5, "the rest": 5}, "states_at_the_fermi_level_per_eV_per_atom_of_its_element": {"Sr 4d": 0.044, "Ta 5d": 0.2, "As 4s": 0.01, "As 4p": 0.1}}, "structure": {"cell": {"a": 8.817, "b": 10.563, "c": 9.604}, "sites": [["Sr", "4c", 0.1351, 0.25, 0.0802], ["Sr", "8d", 0.0576, 0.5501, 0.3058], ["Ta", "4c", 0.236, 0.25, 0.522], ["As", "4c", 0.1864, 0.25, 0.7676], ["As", "4c", 0.4907, 0.25, 0.0985], ["As", "8d", 0.1444, 0.5407, 0.9791]], "relaxed_in": "r²SCAN+rVV10", "starting_structure": "a calculated one from the Alexandria database"}, "ground_state": {"method": "r²SCAN+rVV10", "program": "our DFT code", "energy_above_hull_meV_per_atom": 67, "magnetic_order": "none"}, "notes_on_the_results": {"notes": ["Part of Ta 5d lies far down, among the s bands, which pull its lower mark down to −6.6 eV, so that isn't given as a value.", "Within 1.5 eV of the Fermi level the density of states, per eV and atom and averaged over about 0.1 eV, is highest (0.90) at the lower end of that range. Within 1.5 eV of the Fermi level it is lowest (0.010) at +0.90 eV.", "The remaining notes are on the crystal's structure and ground state.", "The ground state's bands, in r²SCAN+rVV10, touch or overlap only slightly, and that functional can close a real gap."]}, "run_times": {"this_property": ["Our DFT code, r²SCAN+rVV10 single point with density of states, 2 runs (32 atoms, 4×4×4 k-mesh, 392-point k-mesh for the density of states): 5.7 to 6.1 min each on 16 vCPUs (Intel Xeon).", "Of these, the runs added for the analysis of the shells (methods run: r²SCAN+rVV10) used 91 vCPU-minutes.", "Of these, the runs added for the analysis of the Fermi level (methods run: r²SCAN+rVV10) used 97 vCPU-minutes.", "A calculation may also rest on runs that weren't added for it."]}}